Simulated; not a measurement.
{"reaction": "TiCpH(NMe2)2 → TiCp(NMe2) + HNMe2", "what": "Reductive elimination of H–NMe2 from (cyclopentadienyl)bis(dimethylamido)hydridotitanium, in the gas", "ligands": {"Cp": "cyclopentadienyl", "NMe2": "dimethylamido"}, "about": "Each species is calculated as one uncharged molecule in vacuum, in its lowest form found, whatever its form in a real solid, liquid or vapour. Molecules are chosen to fill series, and some have never been made.", "method": {"program": "The DFT code, in Gaussian basis sets, with all electrons and scalar relativity (X2C).", "structures": "Shapes, conformers and spins were searched with the learned potential OrbMol-v2. The lowest few of each spin were then relaxed in PBE0-D3(BJ), which also gave the harmonic vibrations. That used x2c-TZVPPall on C and H, and the energies' basis on other atoms.", "energies": "Single points on those structures, each with a search for lower electronic states, in x2c-TZVPPall (quadruple zeta from K on) with added diffuse functions, and with no counterpoise correction. Open shells are unrestricted, and so is a singlet where that lowers it. Each species has the spin that is lowest in ωB97M-V, which is the main method. ωB97M(2) is a double hybrid. Its second-order term can fail badly for a partly filled d shell, above all in the first row.", "CCSD(T)": "On restricted Hartree–Fock orbitals, in x2c-TZVPPall, plus MP2's change on going to x2c-QZVPPall with added diffuse functions. Hf to Hg instead have cc-pwCVTZ-PP and cc-pwCVQZ-PP, with core potentials. The valence is correlated, with any shells just under it, and the rest is frozen. It isn't extrapolated to a complete basis.", "thermal_terms": "An ideal gas at 1 bar, of rigid rotors with PBE0-D3(BJ)'s unscaled harmonic vibrations. The entropy of modes under about 100 cm⁻¹ is damped by Grimme's formula. Only one conformer counts, so entropies and free energies of floppy molecules are rough. All the methods share these terms, and the spin–orbit shift.", "charges_and_bond_orders": "Intrinsic charges and spin populations come from the DFT code's own form of intrinsic atomic orbitals, and bond orders are Wiberg–Mayer indices in similar orbitals.", "spin_orbit_coupling": "Only degenerate radicals' first-order lowering is counted, from their PBE0 orbitals, or for a free atom from the DFT code's built-in PBE atom."}, "check_against_measurements": "This reaction counts as unchecked, as the check had too few cases like it. On 16 measured enthalpies of reductive elimination (of H2, CH4, SiH4 or a halogen, mostly from groups 13 and 14), ωB97M-V is off by a mean of 11 kJ/mol (3.7%), and passes the marks that were set beforehand.", "check_of_the_search": "Of 139 random reactions that were searched again, with 2.5 times the effort and other random starts, 0 of 263 species and 2 of 32 saddles came out over 4 kJ/mol lower. The largest fall in a barrier was 41 kJ/mol (13%). The reaction enthalpies moved by a mean of 0.1 kJ/mol (0.04%). That leaves out 1 whose repeat hadn't ended.", "doubts": ["Some of these results are doubtful; see the notes after them."], "products_less_reactants": {"enthalpy_at_298_K_kJ_per_mol": {"ωB97M-V": 173.9, "PBE0-D3(BJ)": 178.0, "r²SCAN-D4": 210.8, "ωB97M(2)": 210.7, "CCSD(T)": 224.7}, "agreement": "The 5 values agree on its sign. They span 51 kJ/mol, or 29% of ωB97M-V's.", "its_parts_kJ_per_mol": {"ωB97M-V electronic energy": 168.7, "spin–orbit shift": 0.0, "PBE0-D3(BJ) zero-point energy": 3.5, "heating to 298 K": 1.7}, "PBE0-D3(BJ)_entropy_at_298_K_J_per_mol_K": 201, "ωB97M-V_Gibbs_energy_at_1_bar_kJ_per_mol": {"298 K": 114, "500 K": 74, "700 K": 35}, "D3(BJ)_dispersion's_part_of_PBE0's_value_kJ_per_mol": 27.9}, "barrier": {"path": "One step, in the reactant's spin, in which a hydrogen moves from the centre to the ligand, which leaves. No other mechanism was searched, and one may be faster. No saddle in the product's spin was searched, nor the crossing to it, so the real rate may be higher or lower by powers of ten.", "search": "It's the lowest found in 32 tries with the learned potential OrbMol-v2, refined in PBE0-D3(BJ). Only the potential's own saddle, which lies close by, was followed downhill to both sides.", "check_against_measurements": "This reaction counts as unchecked, as the check had too few cases like it. A check on 9 measured activation energies (of β-hydride elimination from alkyls of B, Al and Ga, and of the decay of SiH4, Si2H6 and GeH4) missed its marks, as only 5 gave a saddle in PBE0. With ωB97M-V added for such saddles, 9 of the same cases give one, and ωB97M-V is off by a mean of 10 kJ/mol (6.3%), and most on Si2H6, whose saddle lies under its products. Its changes between like molecules are 83% off, and too few are clear for a verdict.", "notes": ["The saddle is a singlet, and leads to products of that spin or to their complex. Reaching the triplet product needs a change of spin, and a saddle in that spin may lie lower.", "In enthalpy the saddle lies below the separate products, so parting those takes more than this barrier."], "from_the_separate_reactants_to_the_saddle_without_tunnelling": {"enthalpy_at_298_K_kJ_per_mol": {"ωB97M-V": 162.2, "PBE0-D3(BJ)": 161.6, "r²SCAN-D4": 172.0, "ωB97M(2)": 172.0, "CCSD(T)": 168.5}, "agreement": "The 5 values agree on its sign. They span 10 kJ/mol, or 6% of ωB97M-V's.", "its_parts_kJ_per_mol": {"ωB97M-V electronic energy": 166.8, "spin–orbit shift": 0.0, "PBE0-D3(BJ) zero-point energy": -5.7, "heating to 298 K": 1.2}, "PBE0-D3(BJ)_entropy_at_298_K_J_per_mol_K": 13, "ωB97M-V_Gibbs_energy_at_1_bar_kJ_per_mol": {"298 K": 158, "500 K": 158, "700 K": 159}, "D3(BJ)_dispersion's_part_of_PBE0's_value_kJ_per_mol": 3.5}, "saddle_in_PBE0-D3(BJ)": {"imaginary_wavenumber_cm⁻¹": 1338, "breaking": [{"bond": "Ti–H", "length_Å": 1.796, "order": 0.47}, {"bond": "Ti–N", "length_Å": 2.016, "order": 0.69}], "forming": [{"bond": "N–H", "length_Å": 1.35, "order": 0.43}], "moving_hydrogen's_intrinsic_charge_e": 0.04, "centre's_intrinsic_charge_e": 0.94, "atoms_Å": "Ti 0.000 0.000 0.000; C -2.383 0.270 0.348; C -1.805 1.546 0.419; C -0.878 1.557 1.489; C -0.929 0.281 2.104; C -1.838 -0.523 1.384; H -3.102 -0.069 -0.381; H -1.993 2.370 -0.253; H -0.290 2.401 1.814; H -0.334 -0.034 2.948; H -2.094 -1.549 1.593; H -0.509 -0.918 -1.457; C -1.005 0.686 -2.893; N 0.030 0.191 -2.007; C 1.173 -0.292 -2.765; H -0.623 1.540 -3.460; H -1.323 -0.082 -3.610; H -1.873 1.011 -2.325; H 0.873 -1.053 -3.498; H 1.632 0.540 -3.306; H 1.911 -0.728 -2.094; C 1.867 -2.003 1.227; N 1.679 -0.750 0.547; C 2.890 0.023 0.478; H 2.244 -1.859 2.251; H 2.591 -2.644 0.703; H 0.926 -2.554 1.286; H 3.299 0.240 1.477; H 3.678 -0.502 -0.086; H 2.715 0.982 -0.018"}}, "rates": {"method": "Transition-state theory for this one path, with no tunnelling or recrossing. It's capped where the step or its reverse would outrun the collisions of hard spheres 5 Å across. No saddle in the product's spin was searched, nor the crossing to it, so the real rate may be higher or lower by powers of ten. It's the forward rate alone, in the high-pressure limit, so a small molecule at a reactor's pressure can be far slower, and a surface far faster. The rates aren't checked against measurements, and an error of 10 kJ/mol changes one 8-fold at 300 °C. The methods share their entropies, whose error can be tenfold too, and isn't in the spread.", "200 °C": {"log10_of_the_rate_per_s": {"ωB97M-V": -4.4, "PBE0-D3(BJ)": -4.4, "r²SCAN-D4": -5.5, "ωB97M(2)": -5.5, "CCSD(T)": -5.1}, "spread_across_methods_in_powers_of_ten": 1.1, "in_ωB97M-V": {"set_by": "the saddle", "ΔH_kJ_per_mol": 161, "log10_of_the_prefactor_of_exp(−ΔH/RT)_per_s": 13.4}}, "300 °C": {"log10_of_the_rate_per_s": {"ωB97M-V": -1.3, "PBE0-D3(BJ)": -1.3, "r²SCAN-D4": -2.2, "ωB97M(2)": -2.2, "CCSD(T)": -1.9}, "spread_across_methods_in_powers_of_ten": 0.9, "in_ωB97M-V": {"set_by": "the saddle", "ΔH_kJ_per_mol": 161, "log10_of_the_prefactor_of_exp(−ΔH/RT)_per_s": 13.3}}, "400 °C": {"log10_of_the_rate_per_s": {"ωB97M-V": 0.9, "PBE0-D3(BJ)": 0.9, "r²SCAN-D4": 0.1, "ωB97M(2)": 0.1, "CCSD(T)": 0.4}, "spread_across_methods_in_powers_of_ten": 0.8, "in_ωB97M-V": {"set_by": "the saddle", "ΔH_kJ_per_mol": 160, "log10_of_the_prefactor_of_exp(−ΔH/RT)_per_s": 13.3}}}, "species": [{"species": "TiCpH(NMe2)2", "name": "(cyclopentadienyl)bis(dimethylamido)hydridotitanium", "formula": "C9H18N2Ti", "spin": "singlet", "starts_relaxed": {"by the learned potential": 32, "by DFT, until clearly higher": 1}, "in_PBE0-D3(BJ)": {"bonds_to_the_centre": [{"ligand": "Cp", "count": 1, "binds": "by 5 of its 5 possible donor atoms", "distances_Å": {"Ti–C": [2.349, 2.359, 2.377, 2.392, 2.393]}, "sum_of_those_bonds'_orders": 1.1, "ligand's_intrinsic_charge_e": -0.35}, {"ligand": "H", "count": 1, "distances_Å": {"Ti–H": 1.713}, "bond_order": 0.79, "relaxed_force_constant_N_per_m": 158, "ligand's_intrinsic_charge_e": -0.31}, {"ligand": "NMe2", "count": 1, "distances_Å": {"Ti–N": 1.907}, "bond_order": 1.0, "relaxed_force_constant_N_per_m": 295, "ligand's_intrinsic_charge_e": -0.28}, {"ligand": "NMe2", "count": 1, "distances_Å": {"Ti–N": 1.883}, "bond_order": 1.04, "relaxed_force_constant_N_per_m": 316, "ligand's_intrinsic_charge_e": -0.24}], "angles_degrees": {"Cp–Ti–H": [105], "Cp–Ti–N": [114, 122], "H–Ti–N": [101, 105], "N–Ti–N": [107]}, "centre's_charge_e": {"intrinsic": 1.18, "Bader": 1.94}, "dipole_moment_D": 1.6, "highest_filled_level_eV": -6.07, "orbital_gap_eV": 5.15, "zero_point_energy_kJ_per_mol": 670.7, "entropy_at_298_K_J_per_mol_K": 500, "strongest_harmonic_infrared_bands_[cm⁻¹,km/mol]": [[972, 128], [1002, 132], [1673, 262], [2971, 304], [2980, 142]], "atoms_Å": "Ti 0.000 0.000 0.000; C -2.074 1.077 0.433; C -1.131 2.067 0.112; C -0.141 2.060 1.120; C -0.496 1.083 2.075; C -1.678 0.460 1.642; H -2.934 0.801 -0.158; H -1.139 2.696 -0.764; H 0.729 2.697 1.150; H 0.072 0.817 2.952; H -2.191 -0.350 2.134; H -0.823 -1.491 0.184; C -0.997 0.253 -2.757; N 0.151 0.109 -1.898; C 1.376 0.209 -2.650; H -1.007 1.230 -3.264; H -1.002 -0.520 -3.537; H -1.926 0.148 -2.196; H 1.447 -0.585 -3.407; H 1.437 1.169 -3.184; H 2.244 0.139 -1.996; C 2.189 -1.554 0.095; N 1.728 -0.311 0.681; C 2.659 0.220 1.631; H 2.345 -2.325 0.860; H 3.133 -1.416 -0.450; H 1.449 -1.952 -0.610; H 2.832 -0.479 2.461; H 3.635 0.411 1.163; H 2.299 1.160 2.047"}}, {"species": "TiCp(NMe2)", "name": "(cyclopentadienyl)(dimethylamido)titanium", "formula": "C7H11NTi", "spin": "triplet", "⟨S²⟩_in_ωB97M-V": 2.006, "spins_tried": ["singlet", "triplet"], "electronic_energies_of_other_low_spins_over_this_one_kJ_per_mol": {"broken-symmetry singlet (a mixture of spins, with ⟨S²⟩ = 0.99 in ωB97M-V)": {"ωB97M-V": 28.3, "PBE0-D3(BJ)": 29.6, "r²SCAN-D4": 32.4, "ωB97M(2)": 29.0}}, "starts_relaxed": {"by the learned potential": 66, "by DFT, until clearly higher": 3}, "in_PBE0-D3(BJ)": {"bonds_to_the_centre": [{"ligand": "Cp", "count": 1, "binds": "by 5 of its 5 possible donor atoms", "distances_Å": {"Ti–C": [2.3, 2.343, 2.351, 2.424, 2.428]}, "sum_of_those_bonds'_orders": 1.04, "ligand's_intrinsic_charge_e": -0.53}, {"ligand": "NMe2", "count": 1, "distances_Å": {"Ti–N": 1.916}, "bond_order": 0.85, "relaxed_force_constant_N_per_m": 287, "ligand's_intrinsic_charge_e": -0.42}], "angles_degrees": {"Cp–Ti–N": [156]}, "centre's_charge_e": {"intrinsic": 0.95, "Bader": 1.34}, "centre's_intrinsic_spin_population": 2.0, "dipole_moment_D": 1.18, "highest_filled_level_eV": -4.38, "orbital_gap_eV": 3.21, "zero_point_energy_kJ_per_mol": 431.2, "entropy_at_298_K_J_per_mol_K": 429, "strongest_harmonic_infrared_bands_[cm⁻¹,km/mol]": [[795, 84], [950, 82], [2956, 128], [2970, 166], [2988, 97]], "atoms_Å": "Ti 0.000 0.000 0.000; C 2.013 0.373 1.048; C 1.681 1.592 0.406; C 1.739 1.377 -0.988; C 2.099 0.037 -1.212; C 2.266 -0.592 0.042; H 2.088 0.215 2.114; H 1.449 2.526 0.896; H 1.531 2.113 -1.751; H 2.215 -0.433 -2.177; H 2.565 -1.617 0.204; C -2.558 -0.242 -0.161; N -1.611 -0.545 0.883; C -2.225 -1.050 2.072; H -2.041 0.188 -1.051; H -3.304 0.510 0.135; H -3.095 -1.125 -0.540; H -2.768 -1.990 1.891; H -1.465 -1.246 2.830; H -2.950 -0.339 2.496"}}, {"species": "HNMe2", "name": "dimethylamine", "formula": "C2H7N", "smiles": "CNC", "spin": "singlet"}], "notes_on_the_results": {"doubts": ["ωB97M-V's reaction energy is 51 kJ/mol below CCSD(T)'s 219 (both electronic), so the main value is unsure.", "The DFT code warned of the saddle in ωB97M-V (changed spin), so that method's value is less sure.", "The DFT code warned of the saddle in ωB97M(2) (changed spin), so that method's value is less sure.", "The DFT code warned of the saddle in r²SCAN-D4 (changed spin), so that method's value is less sure."]}, "run_times": ["search over shapes, conformers and spins, with the learned potential OrbMol-v2, 3 runs (10 to 30 atoms): 16 to 323 s each on 4 vCPUs (AMD EPYC).", "PBE0-D3(BJ) relaxations and vibrations, in the DFT code (30 atoms): 193 s on 16 vCPUs (AMD EPYC).", "single points in four functionals, with PBE0's charges and bond orders, in the DFT code, 2 runs (30 atoms): 133 to 393 s each on 16 vCPUs (AMD EPYC).", "PBE0-D3(BJ) relaxations and vibrations, in the DFT code (20 atoms): 1,370 s on 8 vCPUs (AMD EPYC).", "single points in four functionals, with PBE0's charges and bond orders, in the DFT code, 2 runs (20 atoms): 367 to 456 s each on 8 vCPUs (AMD EPYC).", "PBE0-D3(BJ) relaxations and vibrations, in the DFT code (10 atoms): 17 s on 4 vCPUs (AMD EPYC).", "single points in four functionals, with PBE0's charges and bond orders, in the DFT code (10 atoms): 28 s on 4 vCPUs (AMD EPYC).", "CCSD(T) in a triple-zeta basis, and MP2 in a quadruple-zeta one, in the DFT code, 3 runs (20 to 30 atoms): 62 to 118 s each on one H200.", "CCSD(T) in a triple-zeta basis, and MP2 in a quadruple-zeta one, in the DFT code (10 atoms): 11 s on 8 vCPUs (AMD EPYC).", "search for the saddle point, with the learned potential OrbMol-v2 (30 atoms): 642 s on 4 vCPUs (AMD EPYC).", "PBE0-D3(BJ) saddle search and vibrations, in the DFT code (30 atoms): 610 s on 16 vCPUs (AMD EPYC)."]}